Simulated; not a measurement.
{"formula": "Zn4Te3Se", "space_group": "P-43m", "property": "point defect", "of": {"defect": "F on Te's site"}, "method": {"name": "r²SCAN+rVV10 supercell at one k-point, searched from several starting structures in PBEsol, corrected for its size, and set against HSE06's band edges", "program": "VASP 6.6.1, with our DFT code for the band edges and the permittivity, and pydefect 0.10.1 for the correction", "known_error": "Twenty donors' levels were 0.15 eV from measured ones on average, but the seven deeper than 0.1 eV were 0.4 off and the worst 1.4; formation energies were 0.5 eV off for Schottky and Frenkel pairs, nearly all in halides, and a like calculation of neutral oxygen vacancies was 0.8 eV off."}, "notes": ["Charges from +1 to −1 were calculated, in a supercell of 48 atoms whose images lie 10.3 Å apart. There, at one mean-value k-point, away from Γ, VASP relaxed eight defect structures with PBEsol, and then, with r²SCAN+rVV10, the best at each charge that the defect held. A relaxation stops, often at its first step in the second functional, once it is predicted to gain under 4 meV more in the first or 8 meV in the second, and that gain is counted. One that runs out of steps may have up to 50 meV left. The size correction (after Kumagai and Oba) uses a static permittivity of 10.2.", "F₂ is taken as no richer than at 1000 K and 1 bar, and all else is at 0 K.", "Only the nearest neighbours are listed, so longer bonds may be left out.", "The remaining notes are on the crystal's structure and ground state.", "The gap in r²SCAN+rVV10 is typically 20 to 30% too narrow, by our tests.", "With spin–orbit coupling a gap in r²SCAN+rVV10 is usually too narrow, so it needn't be nearer the real one than the gap without."], "values": {"host_band_gap_eV": 2.08, "stable_charges": [1, -1], "transition_levels": [{"charges": "+1/-1", "above_valence_band_eV": 1.29, "below_conduction_band_eV": 0.8}], "formation_energy_with_fermi_level_at_valence_band_top_eV": {"+1": 0.59, "0": 2.33, "-1": 3.17}, "formation_energy_with_fermi_level_in_mid_gap_eV": 1.63, "growth_for_these_energies": {"favours_the_defect": "most", "chemical_potentials_from_elements_at_0_K_eV": {"F": -3.93, "Te": -1.07}, "in_equilibrium_with": ["the phases into which the crystal would decompose, in its place", "elemental Zn", "solid ZnSe from the Materials Project", "solid ZnF₂ from the Materials Project"]}, "capture_of_a_carrier": {"charge_before": 0, "captures": "electron", "zero_phonon_line_eV": 1.25, "relaxation_energy_eV": 0.97, "mean_phonon_energy_meV": 15, "huang_rhys_factor": 63.0, "classical_barrier_to_nonradiative_capture_eV": 0.02, "emission_peak_if_radiative_eV": null, "emission_width_at_300_K_eV": null}}, "structure": {"cell": {"a": 5.974}, "sites": [["Zn", "4e", 0.2406, 0.2406, 0.2406], ["Te", "3c", 0, 0.5, 0.5], ["Se", "1a", 0, 0, 0]], "relaxed_in": "r²SCAN+rVV10", "starting_structure": "an ordered model of a disordered alloy, made by putting other elements into a structure from the Materials Project or the Crystallography Open Database and relaxing it with the learned potential PET-OMat"}, "ground_state": {"method": "r²SCAN+rVV10", "program": "our DFT code", "energy_above_hull_meV_per_atom": 18, "magnetic_order": "none"}, "notes_on_the_results": {"notes": ["Aligned by the mean electrostatic potential, HSE06's valence-band top lies 0.27 eV below r²SCAN+rVV10's, and its conduction-band bottom 0.24 eV above r²SCAN+rVV10's, whose gap is 1.58 eV with the supercell's settings. These values leave out spin–orbit coupling, which narrows the ground state's gap by 0.24 eV. Unless it is said below, a deep level stays put while those edges move, so its depth changes by that edge's shift.", "The level (+1/−1) takes more than one electron at once (negative U), and there the charge 0 lies 0.45 eV higher.", "At a charge of +1, it has 2 Zn at 2.00 Å, where Te had 4 Zn at 2.62 Å, and lies 0.9 Å off the site. At a charge of −1, it has 2 Zn at 1.99 Å, where Te had 4 Zn at 2.62 Å, and lies 1.2 Å off the site, and one Zn atom has moved 1.1 Å towards the defect's site.", "These energies put the crystal 18 meV per atom above its competing phases of other formulas, which is within the functional's error, so it is taken as level with them, which narrows the chemical potentials' range or fixes them.", "At a charge of 0 the defect can capture an electron from the conduction-band bottom, which frees 1.25 eV. The atoms then move, by 6.0 amu^½ Å in mass-weighted distance, and give 0.97 eV to phonons, so the emission peaks at 0.28 eV. Of that relaxation, 0.07 eV is the correction for the cell's size, mostly for the ions' polarisation beyond it. The motion and its forces are only those within the cell. By the forces that set off that motion, the phonons' mean energy is 15 meV, and so the Huang–Rhys factor is 63. That makes the band 0.29 eV wide at half its height in the cold, and 0.53 eV at 300 K. The two states' parabolas cross 0.02 eV up, which is the classical barrier to capture without light. Any error in HSE06's gap passes into these energies. This capture is at the level (0/−1), 0.84 eV above the valence-band top and 1.25 eV below the conduction-band bottom. That isn't among the levels above, since the state at a charge of 0 misses being stable by 0.45 eV where it comes nearest. In that state, with one unpaired electron and 46% of the atoms' spin on two Zn, it has 2 Zn at 2.02 Å, where Te had 4 Zn at 2.62 Å, and lies 1.0 Å off the site. Stiff modes rule the phonons' mean energy, so the Huang–Rhys factor is a lower bound. By these energies so much of what the capture frees goes to phonons that it would hardly give light, so its peak and width are only for information. In our tests in GaN, this method's emission peaks were 0.15 to 0.9 eV too low."]}, "run_times": {"this_property": ["Our DFT code, r²SCAN single point, 2 runs (8 atoms): 5 s (54 k-points) and 8 s (256 k-points) on 4 vCPUs (AMD EPYC 9R45).", "Our DFT code, r²SCAN single point with band energies, 3 runs (8 atoms): from 6 s (5×5×5 k-mesh, bands at 4 k-points) to 14 s (54 k-points, bands at 19 k-points) on 4 vCPUs, summing to 33 s.", "Our DFT code, HSE06 single point with band energies (8 atoms, 54 k-points, bands at 1 k-point): 15 s on 16 vCPUs (AMD EPYC).", "Our DFT code, r²SCAN DFPT Γ-point phonons, permittivity and Born charges with their ground state (8 atoms, 5×5×5 k-mesh, 5×5×5 k-mesh for the density and further k-points of its own for the field's response): 30 s on 16 vCPUs (AMD EPYC).", "pydefect, finite-size charge corrections, 10 runs: 2 s each on 4 vCPUs, summing to 20 s.", "Its runs, timed or not, include those on the perfect crystal, and any on an element, but not those behind its hull of competing phases."]}}